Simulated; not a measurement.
{"formula": "SrMnO3", "space_group": "P6_3/mmc", "property": "magnetic ground state among collinear orders", "method": {"name": "r²SCAN+U (U = 1.7 eV on Mn)", "program": "dft", "known_error": "On oxides and halides with a U in our tests, it told rightly whether a magnet has a net moment or is an antiferromagnet in 158 of 184, missed measured ordered moments by 0.3 μB on average, and gave an order to 10 of 11 that really have none."}, "notes": ["The moments are spins alone, and a site's is that within a sphere whose radius is about 0.4 of its atom's shortest bond.", "In our tests on oxides, the gap in r²SCAN with a U missed measured ones by 0.5 eV on average, and was about as often too wide as too narrow."], "caution": "Some of these results are doubtful; see the notes after them.", "values": {"magnetic_order": "antiferromagnetic", "kind_of_order_is_decided_in_this_method": true, "net_moment_μB_per_formula_unit": 0.0, "site_moments_μB": {"Mn": [2.51, -2.51]}, "list_of_orders": [{"order": "the ground state's order (spins opposed in all of the Mn–Mn pairs at 2.49 Å and all at 3.77 Å)", "energy_meV_per_magnetic_atom": -70}, {"order": "spins opposed in none of the Mn–Mn pairs at 2.49 Å and all at 3.77 Å", "energy_meV_per_magnetic_atom": -61}, {"order": "spins opposed in all of the Mn–Mn pairs at 2.49 Å and 2/3 at 3.77 Å", "energy_meV_per_magnetic_atom": -53}, {"order": "spins opposed in none of the Mn–Mn pairs at 2.49 Å and 2/3 at 3.77 Å", "energy_meV_per_magnetic_atom": -43}, {"order": "parallel spins", "energy_meV_per_magnetic_atom": 0}]}, "structure": {"cell": {"a": 5.448, "c": 9.077}, "sites": [["Sr", "2a", 0, 0, 0], ["Sr", "2c", "1/3", "2/3", 0.25], ["Mn", "4f", "1/3", "2/3", 0.6131], ["O", "6g", 0.5, 0, 0], ["O", "6h", 0.8189, 0.6378, 0.25]], "relaxed_in": "r²SCAN+U (U = 1.7 eV on Mn)", "starting_structure": "a measured one from the Crystallography Open Database"}, "ground_state": {"method": "r²SCAN+U", "program": "dft", "energy_above_hull_meV_per_atom": 0}, "notes_on_the_results": {"notes": ["By their coarse meshes of k-points, the list's energies can be several meV off.", "Spins are opposed in all of the Mn–Mn pairs at 2.49 Å. The spins form alternating (001) layers, 2.0 to 2.5 Å apart. The pairs that O bridges at over 140° are Mn–O–Mn at 3.76 Å (180°), all opposed.", "This is the lowest state found from ten collinear starts. The list's distances and energies, per Mn, are from rougher runs with fewer k-points, on the structure relaxed from parallel spins. With the two compared states relaxed and with the full k-points, this state lies 71 meV per Mn below parallel spins. The list leaves out further states, from −35 up."]}}